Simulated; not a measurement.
{"formula": "Rb3K4O2I3", "space_group": "Immm", "property": "spin–orbit splittings at the band edges", "method": {"name": "r²SCAN with spin–orbit coupling", "program": "dft", "known_error": "In our tests on 11 semiconductors with no atom heavier than tellurium, r²SCAN's split-off energies were typically 5% under the measured ones (in Carrier and Wei, arXiv:cond-mat/0403409), while its gaps are usually too narrow, and its spin splittings have had only one test against measurement (Sakano et al., arXiv:1205.3005)."}, "notes": ["The bands, and so the gap, were made self-consistent with spin–orbit coupling, with no atom moved.", "The crystal has an inversion, which with time reversal keeps every level twofold, so no band's spins are split.", "The remaining notes are on the crystal's structure and ground state.", "The gap in r²SCAN+rVV10 is typically 20 to 30% too narrow, by our tests."], "structure": {"cell": {"a": 5.248, "b": 5.478, "c": 28.372}, "sites": [["Rb", "2a", 0, 0, 0], ["Rb", "4j", 0.5, 0, 0.4047], ["K", "4i", 0, 0, 0.1882], ["K", "4j", 0.5, 0, 0.098], ["O", "4i", 0, 0, 0.0988], ["I", "2c", 0.5, 0.5, 0], ["I", "4i", 0, 0, 0.313]], "relaxed_in": "r²SCAN+rVV10", "starting_structure": "a calculated one from the Alexandria database"}, "values": {"r²SCAN_gap_without_the_coupling_eV": 1.38, "r²SCAN_gap_with_the_coupling_eV": 1.38, "valence_top_at": "Γ", "conduction_bottom_at": "Γ", "valence_spin_splitting_meV": 0, "valence_spin_splitting_coefficient_α_eV_Å": 0, "conduction_spin_splitting_meV": 0, "conduction_spin_splitting_coefficient_α_eV_Å": 0}, "ground_state": {"method": "r²SCAN+rVV10", "program": "dft", "energy_above_hull_meV_per_atom": 26, "magnetic_order": "none"}, "notes_on_the_results": {"notes": ["Without the coupling, neither edge is a threefold level that lies clear of the other bands, so no split-off energy is given."]}, "run_times": {"this_property": ["r²SCAN single point, 2 runs (12 atoms): 15 s (25 k-points) and 43 s (100 k-points) on 4 vCPUs (Intel Xeon).", "r²SCAN single point with band energies (12 atoms, 25 k-points, bands at 47 k-points): 10 s on 16 vCPUs (Intel Xeon).", "r²SCAN single point with band energies (12 atoms, 25 k-points, bands at 4 k-points): 17 s on 4 vCPUs (Intel Xeon).", "r²SCAN+SOC single point with band energies (12 atoms, 25 k-points, with a search for the band edges over many further k-points): 22 s on 16 vCPUs (Intel Xeon).", "Together these used 14 vCPU-minutes."]}}